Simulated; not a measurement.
{"formula": "La3AgSn2", "space_group": "Pnma", "property": "Mössbauer parameters", "of": {"nucleus": "119Sn"}, "method": {"name": "r²SCAN", "program": "dft", "known_error": "In our tests its isomer shifts missed 27 measured ones by 0.12 mm/s on average, and its splittings were typically a quarter off, and too large for tin(II)."}, "notes": ["The parameters are for atoms at rest. Velocities are for the γ ray of 23.87 keV. The splitting has the sign of eQVzz, for the excited level's tabulated quadrupole moment Q of −132 mb (Stone, IAEA, INDC(NDS)-0833, 2021). A site's number counts its element's sites in the structure's order.", "The hyperfine field rests on the calculated magnetic order, leaves out its orbital and dipolar parts, and isn't given as a value. At Sb in Pd₂MnSb it was 15% too large (Phys. Rev. C 13, OSTI 7362589).", "The isomer shift is against CaSnO₃ or SnO₂, from the density at the nucleus by a straight line that is fitted to the measured shifts of 27 sites. How well it ranks similar crystals hasn't been tested.", "Spin–orbit coupling is left out, which can move the gradients at and beside Sn. In our tests it moved some heavy elements' by next to nothing, and Bi's in Bi₂Se₃ by over half.", "The gradients are those of the magnetic state, whose order, uneven filling of the orbitals or slight distortion can give a site a gradient or an asymmetry that the structure's symmetry forbids.", "Where the asymmetry is near 1, the signs and Vzz's axis say little.", "The remaining notes are on the crystal's structure and ground state.", "r²SCAN can give a metal moments that are too large, or that the real one lacks, and can choose the wrong order."], "values": {"sites": {"Sn1": {"isomer_shift_mm_per_s": 1.87, "quadrupole_splitting_mm_per_s": -0.84, "Vzz_1e21_V_per_m2": 8.99, "asymmetry": 0.92, "Vzz_axis": "at 28° to its shortest bond (to Ag)", "contact_hyperfine_field_T": null}, "Sn2": {"isomer_shift_mm_per_s": 1.83, "quadrupole_splitting_mm_per_s": -0.54, "Vzz_1e21_V_per_m2": 6.18, "asymmetry": 0.55, "Vzz_axis": "along b", "contact_hyperfine_field_T": null}}, "mean_isomer_shift_mm_per_s": 1.85}, "structure": {"cell": {"a": 12.904, "b": 4.713, "c": 12.439}, "sites": [["La", "4c", 0.0487, 0.25, 0.1252], ["La", "4c", 0.2128, 0.25, 0.806], ["La", "4c", 0.371, 0.25, 0.066], ["Ag", "4c", 0.1273, 0.25, 0.3757], ["Sn", "4c", 0.3104, 0.25, 0.5057], ["Sn", "4c", 0.4833, 0.25, 0.8183]], "relaxed_in": "r²SCAN", "starting_structure": "a calculated one from the Alexandria database"}, "ground_state": {"method": "r²SCAN", "program": "dft", "energy_above_hull_meV_per_atom": 25, "magnetic_order": "ferromagnetic"}, "notes_on_the_results": {"notes": ["At Sn1 the calculation gives a contact hyperfine field of −2.4 T, counted as positive along the crystal's net spin moment.", "At Sn2 the calculation gives a contact hyperfine field of −5.4 T, counted as positive along the crystal's net spin moment.", "By Löwdin's projections, Sn1's valence shell holds 1.41 s and 3.24 p electrons, of which the p orbital along the axis of Vzz holds 1.03 electrons, and the two across it 1.11 each on average; Sn2's valence shell holds 1.40 s and 3.30 p electrons, of which the p orbital along the axis of Vzz holds 1.06 electrons, and the two across it 1.12 each on average. These counts move charge from anions to cations, so they compare only between sites with like neighbours, and to about 0.03 electron. In our tests an imbalance of under 0.2 electron followed the gradient poorly. In a few test crystals an s electron was worth about +3.6 mm/s of shift, and a p electron −0.4."]}, "run_times": {"this_property": ["r²SCAN single point with electric field gradients, 2 runs (24 atoms, spin-polarised): 2.4 min (126 k-points) and 6.7 min (264 k-points) on 16 vCPUs (Intel Xeon).", "r²SCAN single point (24 atoms, 126 k-points, spin-polarised): 3.0 min on 16 vCPUs (Intel Xeon).", "Together these used 3.2 vCPU-hours."]}}